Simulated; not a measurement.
{"formula": "FrPt2S3", "space_group": "R-3m", "property": "electric field gradients and quadrupole couplings", "method": {"name": "r²SCAN+rVV10", "program": "dft", "known_error": "In our tests on 74 crystals, 83 quadrupole couplings of various elements lay typically 10% from the measured ones, and within 25% four times in five, though small ones can be far off."}, "notes": ["The gradients are for atoms at rest. Vzz is the tensor's principal value of largest size. A coupling is the size of eQVzz/h, for the isotope's tabulated quadrupole moment Q (Stone, IAEA, INDC(NDS)-0833, 2021). A site's number counts its element's sites in the structure's order.", "Spin–orbit coupling is left out, which can move the gradients at and beside Pt. In our tests it moved some heavy elements' by next to nothing, and Bi's in Bi₂Se₃ by over half.", "We haven't compared a gradient at Fr with measurement, so the known error doesn't cover it.", "The remaining notes are on the crystal's structure and ground state.", "Nearly all the compounds of Fr from which the hull is built are copies of like elements' compounds, so a missing competing phase is likelier than usual.", "The gap in r²SCAN+rVV10 is typically 20 to 30% too narrow, by our tests.", "With spin–orbit coupling a gap in r²SCAN+rVV10 is usually too narrow, so it needn't be nearer the real one than the gap without."], "caution": "Some of these results are doubtful; see the notes after them.", "values": {"sites": {"Fr": {"Vzz_1e21_V_per_m2": -21.6, "asymmetry": 0.0}, "Pt1": {"Vzz_1e21_V_per_m2": null}, "Pt2": {"Vzz_1e21_V_per_m2": null}, "S": {"Vzz_1e21_V_per_m2": -6.2, "asymmetry": 0.43, "Vzz_axis": "at 55° to its shortest bond (to Pt)", "isotope": "33S", "quadrupole_coupling_size_MHz": 10.4, "highest_NQR_line_MHz": 5.37}}}, "structure": {"cell": {"a": 7.076, "c": 21.473}, "sites": [["Fr", "6c", 0, 0, 0.195], ["Pt", "3a", 0, 0, 0], ["Pt", "9e", 0.5, 0, 0], ["S", "18h", 0.1627, 0.8373, 0.6118]], "relaxed_in": "r²SCAN+rVV10", "starting_structure": "a guess, made by putting other elements into another crystal's structure, with its cell estimated from like compounds, by learned potentials and a fit to DFT's volumes"}, "ground_state": {"method": "r²SCAN+rVV10", "program": "dft", "energy_above_hull_meV_per_atom": 0, "magnetic_order": "none"}, "notes_on_the_results": {"notes": ["In 10²¹ V/m², Vzz comes out as +10.8 (asymmetry 0.00) at Pt1 and +15.9 (asymmetry 0.50) at Pt2. That isn't given as a value, since it's what is left of large parts that cancel, on which our codes have disagreed.", "By Löwdin's projections, S's p orbital along the axis of Vzz holds 1.64 electrons, and the two across it 1.47 each on average. These counts move charge from anions to cations, so they compare only between sites with like neighbours, and to about 0.03 electron. In our tests an imbalance of under 0.2 electron followed the gradient poorly."]}, "run_times": {"this_property": ["r²SCAN+rVV10 single point with electric field gradients (12 atoms, 162 k-points): 84 s on 4 vCPUs (Intel Xeon).", "r²SCAN+rVV10 single point (12 atoms, 162 k-points): 65 s on 4 vCPUs (Intel Xeon).", "Together these used 9.9 vCPU-minutes."]}}